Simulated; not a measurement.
{"material": "amorphous SiO₂/largely crystalline HfO₂ with an oxide layer of 50% Pb and 50% Ti", "family": "dipole layers between amorphous silica and largely crystalline hafnia", "design": {"dopant": "Ti", "codopant": "Pb", "share": 50}, "added_cations_1e14_per_cm2": {"Pb": 3.63, "Ti": 3.63}, "method": "Learned potentials made this structure. NEP89 quenched the two films, and PET-MAD relaxed them, and then, with every mass set to 25 u, melted the middle of the stack at 5000 K, held it at 3200 K for 4.5 ps, cooled it to 1400 K in 9 ps and then to 100 K, and relaxed it. r²SCAN at 500 eV (PAW, Γ point, dipole correction) then relaxed it for up to 12 steps, towards 0.12 eV/Å. Atoms tagged 0 stayed where the potentials put them, and those tagged 2 moved as one body. The undoped stacks' and crystalline oxides' values were calculated beforehand in the DFT code, with the same PAW files. A threshold shift is the vacuum step of a blank, which is the same stack with a layer of HfO₂, less this stack's.", "check_against_measurements": "This method missed its check: for six elements, differences between mean shifts were 0.32 V off, where 0.25 was allowed and predicting no change gives 0.44. That supports a large change's direction, and not its size. The other quantities are unchecked. No measured shift was compared for Pb. Measured with Ti alone, in other stacks: about +0.25 V for 1 nm of its oxide (Maeng et al., Applied Physics Letters 96, 082905, 2010).", "limits": "There is no silicon channel, gate metal or fixed charge, and the layer was put at the interface by hand. The potentials have no explicit long-range electrostatics. PET-MAD's energies favour large dipoles more than r²SCAN's do, so it probably exaggerates differences between layers. The slab's free faces can set its gap. The melt's height is fixed by an assumed volume for each oxide, which the added thickness mostly repeats.", "note": "This is one small glass. Its step scatters from glass to glass by 0.6 to 1.2 V, depending on the layer, so only the mean of many is a prediction. A state's shares are as the DFT code divides it among the atoms, and another division would give other shares.", "zero_of_the_shifts": "The blank only adds HfO₂ to HfO₂, which should shift nothing, yet its vacuum step lies 0.26 ± 0.05 V from that of the stack with no layer, for an unknown cause. So the zero of these shifts is unsure by about that much, and those from the blank were mostly more negative than the measured ones.", "threshold_shift_of_all_cells_V": {"mean": -0.456, "standard_error": 0.061, "cells": 127, "mean_from_the_stack_with_no_layer": -0.196}, "r2SCAN": {"vacuum_step_hafnia_less_silica_eV": -1.337, "slab_gap_eV": 3.042, "highest_filled_state_shares": {"Si": 0.01, "O": 0.76, "Hf": 0.02, "Pb": 0.18, "Ti": 0.02}, "lowest_empty_state_shares": {"Si": 0.01, "O": 0.19, "Hf": 0.01, "Pb": 0.0, "Ti": 0.79}, "threshold_shift_V": -1.065, "largest_force_left_eV_per_angstrom": 0.107, "dopants": {"Pb": {"effective_coordination_number": 3.04, "oxygen_bond_angstrom": 2.32, "share_of_its_oxygens_on_Si": 0.55, "share_of_its_oxygens_on_Hf": 0.45}, "Ti": {"effective_coordination_number": 4.46, "oxygen_bond_angstrom": 1.882, "share_of_its_oxygens_on_Si": 0.29, "share_of_its_oxygens_on_Hf": 0.65}}, "Si_O_Si_bridges": 44, "oxygens_on_one_Si": 8, "O_O_bonds": 0}, "structure_from_the_learned_potentials": {"cell_angstrom": [10.5, 10.5, 29.0], "elements": "Si O O O O O Si Si Si O O Si O O O O Si O Si O O Si Si O O O Si O O Si O O Si Si O Si O Si O O Si Si Si O O O O O Si O O O O O O O O O Si O O O Si O Si O Si O O O Si O Hf Hf Hf O O O O O O O O O O O O Hf Hf Hf O O Hf Hf Hf O Hf Hf O Hf Hf O O O O O Hf O O O Hf Hf O Hf O O O Hf O Hf O O O O O O O O Hf O O O O O O Hf Hf Hf O Hf O O O O O Pb O O O Ti Pb O Ti Ti O O O O Ti O O O Pb Pb", "tags": "11100010111010010101100000010100011110001100100101010010101101101001010122221122211221111112112221212121112211112111221221111222221221212221112211111111111111111111", "positions_angstrom": [[8.351, 6.366, 13.008], [8.952, 5.118, 9.696], [4.503, 9.72, 9.698], [1.648, 9.165, 5.478], [3.771, 7.743, 5.1], [7.476, 1.032, 5.741], [2.844, 3.296, 11.566], [8.667, 5.42, 8.154], [8.383, 4.112, 10.822], [10.489, 0.584, 10.109], [6.826, 3.718, 10.485], [5.131, 8.196, 5.887], [1.948, 6.474, 16.29], [7.151, 5.95, 8.034], [3.136, 3.356, 7.044], [6.817, 9.903, 12.946], [9.757, 3.975, 6.132], [7.204, 6.131, 14.104], [4.71, 3.02, 7.016], [4.283, 2.939, 10.924], [1.979, 4.544, 9.068], [0.182, 9.459, 6.094], [2.316, 7.725, 5.797], [6.136, 0.165, 7.764], [9.752, 8.157, 5.757], [8.655, 4.036, 7.321], [6.038, 0.501, 6.204], [5.334, 8.298, 11.685], [9.465, 2.635, 5.327], [2.17, 5.762, 10.186], [4.958, 1.707, 6.078], [1.26, 6.576, 5.377], [10.224, 6.617, 5.942], [4.183, 9.361, 11.255], [2.747, 4.909, 11.502], [5.627, 2.713, 10.067], [8.446, 4.956, 12.19], [5.891, 5.716, 7.046], [1.317, 1.88, 8.345], [0.708, 3.971, 6.849], [6.013, 10.362, 9.356], [2.84, 8.99, 13.674], [0.189, 0.71, 8.504], [9.818, 6.382, 7.513], [6.276, 9.971, 19.619], [0.458, 9.828, 7.67], [9.933, 0.17, 5.378], [6.216, 1.222, 10.201], [9.016, 1.282, 6.095], [1.495, 2.584, 11.018], [6.062, 6.858, 5.872], [4.196, 0.363, 11.919], [9.345, 1.273, 7.715], [4.539, 5.926, 7.937], [2.867, 8.752, 11.999], [2.402, 7.455, 7.407], [7.949, 7.629, 11.987], [9.585, 5.311, 5.204], [0.06, 1.795, 11.274], [3.255, 6.978, 9.736], [4.741, 8.423, 7.458], [9.838, 6.708, 13.598], [3.615, 1.101, 13.224], [5.104, 2.772, 8.56], [6.879, 8.822, 11.707], [5.697, 9.625, 5.381], [1.774, 3.389, 7.914], [0.832, 6.483, 10.629], [5.662, 4.224, 6.446], [4.358, 8.94, 14.325], [3.788, 7.325, 8.214], [7.093, 9.397, 10.169], [4.327, 4.569, 23.46], [7.827, 9.822, 23.478], [6.076, 1.905, 22.363], [7.827, 0.79, 22.086], [10.456, 1.21, 12.745], [9.608, 7.4, 20.25], [6.078, 8.527, 23.847], [4.328, 3.316, 21.875], [7.83, 8.571, 21.893], [2.708, 1.547, 16.441], [2.545, 9.984, 20.024], [6.074, 5.717, 23.892], [6.073, 0.471, 23.899], [4.722, 2.442, 18.12], [5.979, 2.118, 20.238], [5.86, 6.296, 18.456], [4.314, 8.931, 19.754], [7.902, 8.65, 19.763], [4.285, 7.619, 18.215], [4.327, 0.789, 22.078], [2.504, 6.243, 18.466], [0.805, 3.609, 19.723], [4.326, 9.824, 23.475], [0.826, 0.79, 22.079], [0.826, 4.571, 23.465], [9.614, 0.885, 18.543], [4.329, 8.569, 21.891], [4.55, 2.183, 16.094], [7.825, 4.569, 23.463], [0.882, 5.006, 18.284], [2.577, 0.473, 23.896], [9.642, 5.979, 16.343], [6.225, 4.656, 19.646], [6.014, 0.773, 16.483], [2.578, 7.159, 22.372], [9.573, 3.277, 23.838], [9.566, 2.175, 20.251], [4.85, 1.149, 14.267], [4.301, 3.656, 19.73], [0.83, 8.883, 19.816], [9.58, 8.53, 23.848], [7.743, 3.286, 19.829], [6.034, 7.51, 20.239], [4.266, 10.475, 18.342], [7.827, 6.045, 22.08], [9.576, 1.908, 22.367], [2.598, 7.452, 20.196], [9.578, 7.16, 22.373], [2.578, 5.718, 23.893], [4.17, 5.067, 18.193], [7.82, 7.092, 18.416], [0.691, 2.242, 18.27], [2.56, 4.731, 20.042], [2.578, 3.278, 23.831], [0.822, 3.317, 21.881], [9.578, 0.473, 23.9], [2.577, 1.906, 22.361], [7.826, 3.318, 21.878], [10.222, 8.592, 15.859], [9.576, 5.718, 23.893], [0.828, 6.042, 22.079], [6.344, 5.84, 16.608], [0.827, 8.568, 21.891], [9.723, 6.255, 18.381], [0.827, 9.824, 23.474], [6.077, 7.16, 22.371], [6.076, 3.275, 23.832], [2.426, 0.935, 18.429], [7.745, 1.893, 18.355], [9.248, 4.593, 19.458], [4.328, 6.042, 22.074], [2.577, 8.53, 23.845], [2.446, 0.102, 13.84], [0.588, 1.796, 14.864], [9.467, 0.801, 16.22], [0.784, 7.549, 18.335], [9.324, 2.806, 10.918], [8.806, 9.615, 16.204], [0.281, 8.144, 11.872], [8.384, 9.673, 17.95], [5.963, 0.915, 18.451], [5.921, 9.972, 14.58], [0.825, 10.239, 18.204], [9.558, 9.987, 20.071], [2.991, 2.588, 13.065], [4.954, 3.837, 15.243], [0.498, 7.001, 15.396], [1.691, 7.978, 14.062], [2.628, 2.222, 20.052], [7.206, 9.088, 15.407], [7.869, 4.633, 15.618], [4.794, 5.981, 14.967]]}, "structure_after_r2SCAN": {"cell_angstrom": [10.5, 10.5, 29.0], "elements": "Si O O O O O Si Si Si O O Si O O O O Si O Si O O Si Si O O O Si O O Si O O Si Si O Si O Si O O Si Si Si O O O O O Si O O O O O O O O O Si O O O Si O Si O Si O O O Si O Hf Hf Hf O O O O O O O O O O O O Hf Hf Hf O O Hf Hf Hf O Hf Hf O Hf Hf O O O O O Hf O O O Hf Hf O Hf O O O Hf O Hf O O O O O O O O Hf O O O O O O Hf Hf Hf O Hf O O O O O Pb O O O Ti Pb O Ti Ti O O O O Ti O O O Pb Pb", "tags": "11100010111010010101100000010100011110001100100101010010101101101001010122221122211221111112112221212121112211112111221221111222221221212221112211111111111111111111", "positions_angstrom": [[8.276, 6.31, 12.95], [8.949, 5.124, 9.695], [4.462, 9.68, 9.647], [1.648, 9.165, 5.478], [3.771, 7.743, 5.1], [7.476, 1.032, 5.741], [2.845, 3.27, 11.556], [8.667, 5.42, 8.154], [8.391, 4.076, 10.789], [10.504, 0.556, 10.105], [6.847, 3.667, 10.444], [5.131, 8.196, 5.887], [1.815, 6.394, 16.183], [7.151, 5.95, 8.034], [3.136, 3.356, 7.044], [6.752, 9.845, 12.865], [9.757, 3.975, 6.132], [7.088, 6.091, 14.005], [4.71, 3.02, 7.016], [4.302, 2.938, 10.945], [1.982, 4.537, 9.068], [0.182, 9.459, 6.094], [2.316, 7.725, 5.797], [6.136, 0.165, 7.764], [9.752, 8.157, 5.757], [8.655, 4.036, 7.321], [6.038, 0.501, 6.204], [5.28, 8.234, 11.618], [9.465, 2.635, 5.327], [2.167, 5.749, 10.19], [4.958, 1.707, 6.078], [1.26, 6.576, 5.377], [10.224, 6.617, 5.942], [4.121, 9.298, 11.195], [2.728, 4.885, 11.506], [5.626, 2.681, 10.063], [8.42, 4.883, 12.179], [5.891, 5.716, 7.046], [1.317, 1.88, 8.345], [0.708, 3.971, 6.849], [5.976, 10.328, 9.338], [2.775, 8.91, 13.607], [0.189, 0.71, 8.504], [9.818, 6.382, 7.513], [6.13, 9.991, 19.499], [0.458, 9.828, 7.67], [9.933, 0.17, 5.378], [6.167, 1.174, 10.207], [9.016, 1.282, 6.095], [1.516, 2.549, 10.977], [6.062, 6.858, 5.872], [4.092, 0.309, 11.835], [9.345, 1.273, 7.715], [4.539, 5.926, 7.937], [2.811, 8.674, 11.934], [2.402, 7.455, 7.407], [7.893, 7.561, 11.912], [9.585, 5.311, 5.204], [0.074, 1.781, 11.252], [3.252, 6.967, 9.735], [4.741, 8.423, 7.458], [9.752, 6.665, 13.552], [3.522, 1.019, 13.158], [5.104, 2.772, 8.56], [6.824, 8.756, 11.641], [5.697, 9.625, 5.381], [1.774, 3.389, 7.914], [0.826, 6.468, 10.622], [5.662, 4.224, 6.446], [4.297, 8.848, 14.259], [3.788, 7.325, 8.214], [7.053, 9.342, 10.114], [4.152, 4.613, 23.337], [7.652, 9.866, 23.355], [5.901, 1.949, 22.24], [7.652, 0.834, 21.963], [10.455, 1.25, 12.739], [9.452, 7.44, 20.124], [5.903, 8.571, 23.724], [4.153, 3.36, 21.752], [7.655, 8.615, 21.77], [2.587, 1.549, 16.292], [2.38, 10.021, 19.896], [5.899, 5.76, 23.77], [5.898, 0.514, 23.776], [4.544, 2.453, 17.989], [5.806, 2.141, 20.116], [5.688, 6.326, 18.341], [4.142, 8.944, 19.632], [7.748, 8.679, 19.642], [4.114, 7.642, 18.094], [4.152, 0.833, 21.955], [2.336, 6.249, 18.348], [0.633, 3.624, 19.6], [4.151, 9.867, 23.352], [0.651, 0.834, 21.956], [0.651, 4.614, 23.342], [9.46, 0.913, 18.42], [4.154, 8.613, 21.768], [4.465, 2.148, 15.966], [7.65, 4.613, 23.34], [0.699, 5.031, 18.188], [2.402, 0.517, 23.773], [9.482, 6.038, 16.254], [6.063, 4.67, 19.505], [5.888, 0.748, 16.419], [2.403, 7.203, 22.249], [9.398, 3.321, 23.716], [9.414, 2.215, 20.125], [4.775, 1.062, 14.18], [4.133, 3.678, 19.6], [0.666, 8.915, 19.686], [9.405, 8.573, 23.726], [7.58, 3.308, 19.71], [5.851, 7.541, 20.117], [4.111, 10.489, 18.236], [7.652, 6.088, 21.957], [9.401, 1.952, 22.244], [2.427, 7.489, 20.076], [9.403, 7.204, 22.25], [2.403, 5.762, 23.77], [4.007, 5.08, 18.066], [7.645, 7.103, 18.325], [0.539, 2.271, 18.129], [2.396, 4.756, 19.917], [2.403, 3.322, 23.708], [0.647, 3.361, 21.758], [9.403, 0.516, 23.777], [2.402, 1.95, 22.238], [7.651, 3.361, 21.755], [10.17, 8.636, 15.698], [9.401, 5.762, 23.77], [0.653, 6.086, 21.956], [6.173, 5.903, 16.485], [0.652, 8.612, 21.768], [9.553, 6.29, 18.281], [0.652, 9.868, 23.351], [5.902, 7.204, 22.248], [5.9, 3.319, 23.709], [2.273, 0.956, 18.305], [7.586, 1.897, 18.249], [9.062, 4.616, 19.329], [4.153, 6.086, 21.952], [2.402, 8.574, 23.722], [2.374, 0.013, 13.768], [0.511, 1.895, 14.877], [9.358, 0.841, 16.129], [0.624, 7.576, 18.198], [9.358, 2.792, 10.844], [8.746, 9.63, 16.083], [0.224, 8.118, 11.85], [8.322, 9.636, 17.825], [5.794, 0.94, 18.366], [5.843, 9.91, 14.494], [0.671, 10.267, 18.08], [9.393, 10.031, 19.965], [2.951, 2.535, 13.047], [5.066, 3.77, 15.137], [0.369, 6.979, 15.316], [1.623, 7.896, 13.978], [2.461, 2.252, 19.923], [7.132, 9.064, 15.339], [7.681, 4.605, 15.557], [4.66, 5.904, 14.831]]}, "run_times": ["melt and quench of 2 cells with the learned potential PET-MAD, 64 runs (164 atoms): 3,334 to 6,077 s each on 4 vCPUs (AMD EPYC).", "r²SCAN relaxation, 127 runs (164 atoms): 115 to 1,108 s each on 16 vCPUs (AMD EPYC, Intel Xeon).", "HSE06 single point, 4 runs (164 atoms): 477 to 693 s each on 16 vCPUs (AMD EPYC)."]}